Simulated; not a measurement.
{"formula": "Y2Co2Ru", "space_group": "C2/c", "property": "magnetic moments under pressure", "method": {"name": "r²SCAN, from cells of slightly less and more volume with the shape and atoms relaxed, at 0 K", "program": "dft", "known_error": "In our tests of r²SCAN on three strongly magnetic metals, the net moment's fall with pressure was within 12% of the measured one in two of them, but three times too small in YFe₂, and in 29 crystals whose d ln m/d ln V was 1 or more, another meta-GGA found no magnetic order in half, and typically differed by a factor of two in the rest."}, "notes": ["The remaining notes are on the crystal's structure and ground state.", "r²SCAN puts the magnetic metals Cr, Fe and Co too low in energy beside many of their compounds, so one that has been made can seem unstable, most of all where that element is among its competing phases.", "r²SCAN can give a metal moments that are too large, or that the real one lacks, and can choose the wrong order."], "caution": "The crystal's structure or ground state is in some doubt; see the notes after the results.", "values": {"log_moment_slope_with_log_volume": 1.34, "hydrostatic_bulk_modulus_GPa": 98.9}, "structure": {"cell": {"a": 8.904, "b": 5.547, "c": 7.654, "beta": 102.45}, "sites": [["Y", "8f", 0.152, 0.1227, 0.1528], ["Co", "8f", 0.1335, 0.3662, 0.5013], ["Ru", "4e", 0, 0.6198, 0.25]], "relaxed_in": "r²SCAN", "starting_structure": "a calculated one from the Alexandria database"}, "ground_state": {"method": "r²SCAN", "program": "dft", "energy_above_hull_meV_per_atom": 64, "magnetic_order": "ferromagnetic"}, "notes_on_the_results": {"notes": ["With 2% less and more volume (steps of 0.02 in ln V), and the shape and atoms relaxed, in the same magnetic order, the pressure changes by +2.07 and −1.89 GPa, which is a bulk modulus of 98.9 GPa. Each 1% of volume changes a by 0.34%, b by 0.41% and c by 0.23%, and the angles too.", "The integral of the spin density's size, which is 1.04 μB per atom, changes by −2.71% when squeezed and by +2.67% when stretched, so d ln m/d ln V is 1.34. The net moment changes by −0.047 and +0.049 μB per formula unit.", "The remaining notes are on the crystal's structure and ground state.", "The ground state leaves out spin–orbit coupling, which is strong on Ru, and can change or remove the moments, and with them the order and any gap."]}, "run_times": {"this_property": ["r²SCAN relaxation in a fixed cell, 7 runs (10 atoms, 540 k-points, spin-polarised): from 31 s (2 steps) to 93 s (3 steps) on 16 vCPUs (Intel Xeon), summing to 7.6 min."]}}